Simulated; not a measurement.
{"series": "A film of a polar (Pca2₁) fluorite-type crystal (111), 6 cation planes thick, at the polar bulk's lattice, between Al(111) electrodes", "what_changes": "the film", "about": "These values are gathered from the members' own records, and the series may have further members that aren't given here. A pair of members is compared in the methods that have both. The methods disagree on it if two put it in opposite orders, each by more than any stated margin, and it's otherwise too close to tell if one is within that margin. Signs are counted likewise. A percentage is null where the mean size is within the margin. Agreement between methods doesn't show that they're right.", "quantities": [{"quantity": "the electron barrier at the top electrode, with the polarisation pointing towards it, with HSE06's band edges, in eV", "methods_and_checks": ["Each is a shorted, periodic stack at 0 K, relaxed in r²SCAN+rVV10 in VASP from one domain, with interfaces that the learned potential PET-MAD proposed. The other methods are single points on that structure. The electrodes are strained onto the film, by amounts and in cells that can differ between members. An alloy is one ordered arrangement. A stack with an electrode of pure Fe, Co or Ni has collinear spin, and any other has no spin, even if it's magnetic. A barrier is the distance from the Fermi level to the film's band edge, extrapolated to its outermost cations along the straight line of the electrostatic potential at its middle's atoms, whose slope is the field. In a polar (001) fluorite that line is fitted with a tail from each face, which falls to 31% a plane, so its field is the one that the middle would have without the faces' distortions. The values with HSE06's edges are r²SCAN+rVV10's, moved by HSE06's shift of the edge in the film's bulk, so for one bulk their changes are r²SCAN+rVV10's own. These ideal interfaces miss our marks against measured ones, which are rough, oxidised and full of defects. Our 52 barriers with HSE06's edges are a mean of 0.6 eV (28%) off, counting three that we couldn't calculate as wholly wrong, and their changes between electrodes 0.47 eV (94%), with 71% of signs right. In GaN the Fermi level always came out too near the valence band, by up to 1.2 eV. In our own tests, HSE06 in the whole stack differed from its edges alone by a mean of 0.15 eV, and by up to 0.7 (25%). An electrode twice as thick moved two stacks' barriers by up to 0.07 eV (3%), and Quantum ESPRESSO matched VASP's PBEsol barriers to a mean of 0.01 eV (under 1%). Faces of nearly the same energy can have very different barriers, and the search can miss a lower one. Between HfO₂, Hf₀.₅Zr₀.₅O₂ and ZrO₂ on one electrode, beyond the usual shift between those films, 30% of the barriers differed by over 0.25 eV (14% of their mean), and the worst by 2.5 eV, which can reverse the change on switching. So such a difference may come from the face that was found, and not from the film or electrode."], "members": [{"member": "HfO₂", "note": "Its cell has 45 Å², with an electrode strained by up to 5%.", "HSE06's edges on r²SCAN+rVV10's line-up": 1.88}, {"member": "Hf₀.₅Zr₀.₅O₂", "note": "Its cell has 45 Å², with an electrode strained by up to 4%.", "HSE06's edges on r²SCAN+rVV10's line-up": 1.5}, {"member": "ZrO₂", "note": "Its cell has 46 Å², with an electrode strained by up to 4%.", "HSE06's edges on r²SCAN+rVV10's line-up": 1.4}]}, {"quantity": "the electron barrier at the top electrode, with the polarisation pointing towards it, in eV", "methods_and_checks": ["Each is a shorted, periodic stack at 0 K, relaxed in r²SCAN+rVV10 in VASP from one domain, with interfaces that the learned potential PET-MAD proposed. The other methods are single points on that structure. The electrodes are strained onto the film, by amounts and in cells that can differ between members. An alloy is one ordered arrangement. A stack with an electrode of pure Fe, Co or Ni has collinear spin, and any other has no spin, even if it's magnetic. A barrier is the distance from the Fermi level to the film's band edge, extrapolated to its outermost cations along the straight line of the electrostatic potential at its middle's atoms, whose slope is the field. In a polar (001) fluorite that line is fitted with a tail from each face, which falls to 31% a plane, so its field is the one that the middle would have without the faces' distortions. These ideal interfaces miss our marks against measured ones, which are rough, oxidised and full of defects. Our 52 barriers with HSE06's edges are a mean of 0.6 eV (28%) off, counting three that we couldn't calculate as wholly wrong, and their changes between electrodes 0.47 eV (94%), with 71% of signs right. In GaN the Fermi level always came out too near the valence band, by up to 1.2 eV. In our own tests, HSE06 in the whole stack differed from its edges alone by a mean of 0.15 eV, and by up to 0.7 (25%). An electrode twice as thick moved two stacks' barriers by up to 0.07 eV (3%), and Quantum ESPRESSO matched VASP's PBEsol barriers to a mean of 0.01 eV (under 1%). Faces of nearly the same energy can have very different barriers, and the search can miss a lower one. Between HfO₂, Hf₀.₅Zr₀.₅O₂ and ZrO₂ on one electrode, beyond the usual shift between those films, 30% of the barriers differed by over 0.25 eV (14% of their mean), and the worst by 2.5 eV, which can reverse the change on switching. So such a difference may come from the face that was found, and not from the film or electrode."], "members": [{"member": "HfO₂", "note": "Its cell has 45 Å², with an electrode strained by up to 5%.", "r²SCAN+rVV10": 1.46, "PBEsol": 1.22, "LDA": 1.13, "RPBE": 1.36, "TASK": 1.9}, {"member": "Hf₀.₅Zr₀.₅O₂", "note": "Its cell has 45 Å², with an electrode strained by up to 4%.", "r²SCAN+rVV10": 1.08, "PBEsol": 0.88, "LDA": 0.82, "RPBE": 0.95, "TASK": 1.37}, {"member": "ZrO₂", "note": "Its cell has 46 Å², with an electrode strained by up to 4%.", "r²SCAN+rVV10": 0.99, "PBEsol": 0.79, "LDA": 0.74, "RPBE": 0.85, "TASK": 1.27}], "agreement": {"margin": 0.05, "all methods": {"on_each_member's_sign": {"agree": 3, "disagree": 0}, "on_each_pair's_order": {"agree": 3, "disagree": 0}}, "PBEsol against r²SCAN+rVV10": {"on_each_member's_sign": {"agree": 3, "disagree": 0}, "on_each_pair's_order": {"agree": 3, "disagree": 0}, "mean_difference": -0.213, "mean_absolute_difference_as_percent_of_the_mean_size": 18.1, "mean_absolute_difference_in_changes_between_members_as_percent_of_their_mean_size": 8.5}, "LDA against r²SCAN+rVV10": {"on_each_member's_sign": {"agree": 3, "disagree": 0}, "on_each_pair's_order": {"agree": 3, "disagree": 0}, "mean_difference": -0.28, "mean_absolute_difference_as_percent_of_the_mean_size": 23.8, "mean_absolute_difference_in_changes_between_members_as_percent_of_their_mean_size": 17.0}, "RPBE against r²SCAN+rVV10": {"on_each_member's_sign": {"agree": 3, "disagree": 0}, "on_each_pair's_order": {"agree": 3, "disagree": 0}, "mean_difference": -0.123, "mean_absolute_difference_as_percent_of_the_mean_size": 10.5, "mean_absolute_difference_in_changes_between_members_as_percent_of_their_mean_size": 8.5}, "TASK against r²SCAN+rVV10": {"on_each_member's_sign": {"agree": 3, "disagree": 0}, "on_each_pair's_order": {"agree": 3, "disagree": 0}, "mean_difference": 0.337, "mean_absolute_difference_as_percent_of_the_mean_size": 28.6, "mean_absolute_difference_in_changes_between_members_as_percent_of_their_mean_size": 34.0}}}, {"quantity": "the electron barrier at the top electrode, with the polarisation pointing away from it, with HSE06's band edges, in eV", "methods_and_checks": ["Each is a shorted, periodic stack at 0 K, relaxed in r²SCAN+rVV10 in VASP from one domain, with interfaces that the learned potential PET-MAD proposed. The other methods are single points on that structure. The electrodes are strained onto the film, by amounts and in cells that can differ between members. An alloy is one ordered arrangement. A stack with an electrode of pure Fe, Co or Ni has collinear spin, and any other has no spin, even if it's magnetic. A barrier is the distance from the Fermi level to the film's band edge, extrapolated to its outermost cations along the straight line of the electrostatic potential at its middle's atoms, whose slope is the field. In a polar (001) fluorite that line is fitted with a tail from each face, which falls to 31% a plane, so its field is the one that the middle would have without the faces' distortions. The values with HSE06's edges are r²SCAN+rVV10's, moved by HSE06's shift of the edge in the film's bulk, so for one bulk their changes are r²SCAN+rVV10's own. These ideal interfaces miss our marks against measured ones, which are rough, oxidised and full of defects. Our 52 barriers with HSE06's edges are a mean of 0.6 eV (28%) off, counting three that we couldn't calculate as wholly wrong, and their changes between electrodes 0.47 eV (94%), with 71% of signs right. In GaN the Fermi level always came out too near the valence band, by up to 1.2 eV. In our own tests, HSE06 in the whole stack differed from its edges alone by a mean of 0.15 eV, and by up to 0.7 (25%). An electrode twice as thick moved two stacks' barriers by up to 0.07 eV (3%), and Quantum ESPRESSO matched VASP's PBEsol barriers to a mean of 0.01 eV (under 1%). Faces of nearly the same energy can have very different barriers, and the search can miss a lower one. Between HfO₂, Hf₀.₅Zr₀.₅O₂ and ZrO₂ on one electrode, beyond the usual shift between those films, 30% of the barriers differed by over 0.25 eV (14% of their mean), and the worst by 2.5 eV, which can reverse the change on switching. So such a difference may come from the face that was found, and not from the film or electrode."], "members": [{"member": "HfO₂", "note": "Its cell has 45 Å², with an electrode strained by up to 5%.", "HSE06's edges on r²SCAN+rVV10's line-up": 1.72}, {"member": "Hf₀.₅Zr₀.₅O₂", "note": "Its cell has 45 Å², with an electrode strained by up to 4%.", "HSE06's edges on r²SCAN+rVV10's line-up": 1.43}, {"member": "ZrO₂", "note": "Its cell has 46 Å², with an electrode strained by up to 4%.", "HSE06's edges on r²SCAN+rVV10's line-up": 1.29}]}, {"quantity": "the electron barrier at the top electrode, with the polarisation pointing away from it, in eV", "methods_and_checks": ["Each is a shorted, periodic stack at 0 K, relaxed in r²SCAN+rVV10 in VASP from one domain, with interfaces that the learned potential PET-MAD proposed. The other methods are single points on that structure. The electrodes are strained onto the film, by amounts and in cells that can differ between members. An alloy is one ordered arrangement. A stack with an electrode of pure Fe, Co or Ni has collinear spin, and any other has no spin, even if it's magnetic. A barrier is the distance from the Fermi level to the film's band edge, extrapolated to its outermost cations along the straight line of the electrostatic potential at its middle's atoms, whose slope is the field. In a polar (001) fluorite that line is fitted with a tail from each face, which falls to 31% a plane, so its field is the one that the middle would have without the faces' distortions. These ideal interfaces miss our marks against measured ones, which are rough, oxidised and full of defects. Our 52 barriers with HSE06's edges are a mean of 0.6 eV (28%) off, counting three that we couldn't calculate as wholly wrong, and their changes between electrodes 0.47 eV (94%), with 71% of signs right. In GaN the Fermi level always came out too near the valence band, by up to 1.2 eV. In our own tests, HSE06 in the whole stack differed from its edges alone by a mean of 0.15 eV, and by up to 0.7 (25%). An electrode twice as thick moved two stacks' barriers by up to 0.07 eV (3%), and Quantum ESPRESSO matched VASP's PBEsol barriers to a mean of 0.01 eV (under 1%). Faces of nearly the same energy can have very different barriers, and the search can miss a lower one. Between HfO₂, Hf₀.₅Zr₀.₅O₂ and ZrO₂ on one electrode, beyond the usual shift between those films, 30% of the barriers differed by over 0.25 eV (14% of their mean), and the worst by 2.5 eV, which can reverse the change on switching. So such a difference may come from the face that was found, and not from the film or electrode."], "members": [{"member": "HfO₂", "note": "Its cell has 45 Å², with an electrode strained by up to 5%.", "r²SCAN+rVV10": 1.29, "PBEsol": 1.07, "LDA": 0.96, "RPBE": 1.2, "TASK": 1.68}, {"member": "Hf₀.₅Zr₀.₅O₂", "note": "Its cell has 45 Å², with an electrode strained by up to 4%.", "r²SCAN+rVV10": 1.0, "PBEsol": 0.8, "LDA": 0.73, "RPBE": 0.87, "TASK": 1.26}, {"member": "ZrO₂", "note": "Its cell has 46 Å², with an electrode strained by up to 4%.", "r²SCAN+rVV10": 0.88, "PBEsol": 0.68, "LDA": 0.62, "RPBE": 0.74, "TASK": 1.12}], "agreement": {"margin": 0.05, "all methods": {"on_each_member's_sign": {"agree": 3, "disagree": 0}, "on_each_pair's_order": {"agree": 3, "disagree": 0}}, "PBEsol against r²SCAN+rVV10": {"on_each_member's_sign": {"agree": 3, "disagree": 0}, "on_each_pair's_order": {"agree": 3, "disagree": 0}, "mean_difference": -0.207, "mean_absolute_difference_as_percent_of_the_mean_size": 19.6, "mean_absolute_difference_in_changes_between_members_as_percent_of_their_mean_size": 4.9}, "LDA against r²SCAN+rVV10": {"on_each_member's_sign": {"agree": 3, "disagree": 0}, "on_each_pair's_order": {"agree": 3, "disagree": 0}, "mean_difference": -0.287, "mean_absolute_difference_as_percent_of_the_mean_size": 27.1, "mean_absolute_difference_in_changes_between_members_as_percent_of_their_mean_size": 17.1}, "RPBE against r²SCAN+rVV10": {"on_each_member's_sign": {"agree": 3, "disagree": 0}, "on_each_pair's_order": {"agree": 3, "disagree": 0}, "mean_difference": -0.12, "mean_absolute_difference_as_percent_of_the_mean_size": 11.4, "mean_absolute_difference_in_changes_between_members_as_percent_of_their_mean_size": 12.2}, "TASK against r²SCAN+rVV10": {"on_each_member's_sign": {"agree": 3, "disagree": 0}, "on_each_pair's_order": {"agree": 3, "disagree": 0}, "mean_difference": 0.297, "mean_absolute_difference_as_percent_of_the_mean_size": 28.1, "mean_absolute_difference_in_changes_between_members_as_percent_of_their_mean_size": 36.6}}}, {"quantity": "the upward polarisation in the film's middle, as a share of the bulk's at the same strain, after relaxing from the upward state", "methods_and_checks": ["Each is a shorted, periodic stack at 0 K, relaxed in r²SCAN+rVV10 in VASP from one domain, with interfaces that the learned potential PET-MAD proposed. The other methods are single points on that structure. The electrodes are strained onto the film, by amounts and in cells that can differ between members. An alloy is one ordered arrangement. A stack with an electrode of pure Fe, Co or Ni has collinear spin, and any other has no spin, even if it's magnetic. The barriers' changes on switching also miss our mark. Eight are a mean of 0.7 eV (130%) from measured ones, which is worse than guessing no change. SrRuO₃'s screening length on BaTiO₃ is 2.1 and 3.4 times two measured ones. An electrode twice as thick moved two stacks' changes by 0.05 eV (14 and 10%). Faces of nearly the same energy can have very different barriers, and the search can miss a lower one. Between HfO₂, Hf₀.₅Zr₀.₅O₂ and ZrO₂ on one electrode, beyond the usual shift between those films, 30% of the barriers differed by over 0.25 eV (14% of their mean), and the worst by 2.5 eV, which can reverse the change on switching. So such a difference may come from the face that was found, and not from the film or electrode."], "members": [{"member": "HfO₂", "note": "Its cell has 45 Å², with an electrode strained by up to 5%.", "r²SCAN+rVV10": 1.05}, {"member": "Hf₀.₅Zr₀.₅O₂", "note": "Its cell has 45 Å², with an electrode strained by up to 4%.", "r²SCAN+rVV10": 1.01}, {"member": "ZrO₂", "note": "Its cell has 46 Å², with an electrode strained by up to 4%.", "r²SCAN+rVV10": 1.07}]}, {"quantity": "the top electrode's electron barrier with the polarisation pointing away from it, less that with it pointing towards it, in eV", "methods_and_checks": ["Each is a shorted, periodic stack at 0 K, relaxed in r²SCAN+rVV10 in VASP from one domain, with interfaces that the learned potential PET-MAD proposed. The other methods are single points on that structure. The electrodes are strained onto the film, by amounts and in cells that can differ between members. An alloy is one ordered arrangement. A stack with an electrode of pure Fe, Co or Ni has collinear spin, and any other has no spin, even if it's magnetic. A barrier is the distance from the Fermi level to the film's band edge, extrapolated to its outermost cations along the straight line of the electrostatic potential at its middle's atoms, whose slope is the field. In a polar (001) fluorite that line is fitted with a tail from each face, which falls to 31% a plane, so its field is the one that the middle would have without the faces' distortions. A cubic electrode on a perovskite starts from one registry in both polarities, and otherwise each polarity has its own lowest interfaces. A change in their bonding can outweigh the imperfect screening, and reverse the sign. The barriers' changes on switching also miss our mark. Eight are a mean of 0.7 eV (130%) from measured ones, which is worse than guessing no change. SrRuO₃'s screening length on BaTiO₃ is 2.1 and 3.4 times two measured ones. An electrode twice as thick moved two stacks' changes by 0.05 eV (14 and 10%). Faces of nearly the same energy can have very different barriers, and the search can miss a lower one. Between HfO₂, Hf₀.₅Zr₀.₅O₂ and ZrO₂ on one electrode, beyond the usual shift between those films, 30% of the barriers differed by over 0.25 eV (14% of their mean), and the worst by 2.5 eV, which can reverse the change on switching. So such a difference may come from the face that was found, and not from the film or electrode."], "members": [{"member": "HfO₂", "note": "Its cell has 45 Å², with an electrode strained by up to 5%.", "r²SCAN+rVV10": -0.17, "PBEsol": -0.16, "LDA": -0.17, "RPBE": -0.15, "TASK": -0.22}, {"member": "Hf₀.₅Zr₀.₅O₂", "note": "Its cell has 45 Å², with an electrode strained by up to 4%.", "r²SCAN+rVV10": -0.07, "PBEsol": -0.08, "LDA": -0.1, "RPBE": -0.08, "TASK": -0.11}, {"member": "ZrO₂", "note": "Its cell has 46 Å², with an electrode strained by up to 4%.", "r²SCAN+rVV10": -0.11, "PBEsol": -0.11, "LDA": -0.12, "RPBE": -0.11, "TASK": -0.16}], "agreement": {"margin": 0.05, "all methods": {"on_each_member's_sign": {"agree": 3, "disagree": 0}, "on_each_pair's_order": {"agree": 1, "disagree": 0, "too_close_to_tell": 2}}, "PBEsol against r²SCAN+rVV10": {"on_each_member's_sign": {"agree": 3, "disagree": 0}, "on_each_pair's_order": {"agree": 1, "disagree": 0, "too_close_to_tell": 2}, "mean_difference": 0.0, "mean_absolute_difference_as_percent_of_the_mean_size": 5.7, "mean_absolute_difference_in_changes_between_members_as_percent_of_their_mean_size": 20.0}, "LDA against r²SCAN+rVV10": {"on_each_member's_sign": {"agree": 3, "disagree": 0}, "on_each_pair's_order": {"agree": 1, "disagree": 0, "too_close_to_tell": 2}, "mean_difference": -0.0133, "mean_absolute_difference_as_percent_of_the_mean_size": 11.4, "mean_absolute_difference_in_changes_between_members_as_percent_of_their_mean_size": 30.0}, "RPBE against r²SCAN+rVV10": {"on_each_member's_sign": {"agree": 3, "disagree": 0}, "on_each_pair's_order": {"agree": 1, "disagree": 0, "too_close_to_tell": 2}, "mean_difference": 0.00333, "mean_absolute_difference_as_percent_of_the_mean_size": 8.6, "mean_absolute_difference_in_changes_between_members_as_percent_of_their_mean_size": 30.0}, "TASK against r²SCAN+rVV10": {"on_each_member's_sign": {"agree": 3, "disagree": 0}, "on_each_pair's_order": {"agree": 2, "disagree": 0, "too_close_to_tell": 1}, "mean_difference": -0.0467, "mean_absolute_difference_as_percent_of_the_mean_size": 40.0, "mean_absolute_difference_in_changes_between_members_as_percent_of_their_mean_size": 10.0}}}, {"quantity": "the top electrode's effective screening length, in Å", "methods_and_checks": ["Each is a shorted, periodic stack at 0 K, relaxed in r²SCAN+rVV10 in VASP from one domain, with interfaces that the learned potential PET-MAD proposed. The other methods are single points on that structure. The electrodes are strained onto the film, by amounts and in cells that can differ between members. An alloy is one ordered arrangement. A stack with an electrode of pure Fe, Co or Ni has collinear spin, and any other has no spin, even if it's magnetic. A barrier is the distance from the Fermi level to the film's band edge, extrapolated to its outermost cations along the straight line of the electrostatic potential at its middle's atoms, whose slope is the field. In a polar (001) fluorite that line is fitted with a tail from each face, which falls to 31% a plane, so its field is the one that the middle would have without the faces' distortions. The effective screening length is ε₀ times the barrier's change on switching, over the displacement field's. A cubic electrode on a perovskite starts from one registry in both polarities, and otherwise each polarity has its own lowest interfaces. A change in their bonding can outweigh the imperfect screening, and reverse the sign. The barriers' changes on switching also miss our mark. Eight are a mean of 0.7 eV (130%) from measured ones, which is worse than guessing no change. SrRuO₃'s screening length on BaTiO₃ is 2.1 and 3.4 times two measured ones. An electrode twice as thick moved two stacks' changes by 0.05 eV (14 and 10%). Faces of nearly the same energy can have very different barriers, and the search can miss a lower one. Between HfO₂, Hf₀.₅Zr₀.₅O₂ and ZrO₂ on one electrode, beyond the usual shift between those films, 30% of the barriers differed by over 0.25 eV (14% of their mean), and the worst by 2.5 eV, which can reverse the change on switching. So such a difference may come from the face that was found, and not from the film or electrode."], "members": [{"member": "HfO₂", "note": "Its cell has 45 Å², with an electrode strained by up to 5%.", "r²SCAN+rVV10": -0.021}, {"member": "Hf₀.₅Zr₀.₅O₂", "note": "Its cell has 45 Å², with an electrode strained by up to 4%.", "r²SCAN+rVV10": -0.01}, {"member": "ZrO₂", "note": "Its cell has 46 Å², with an electrode strained by up to 4%.", "r²SCAN+rVV10": -0.015}]}, {"quantity": "the field along the polarisation, in MV/cm", "methods_and_checks": ["Each is a shorted, periodic stack at 0 K, relaxed in r²SCAN+rVV10 in VASP from one domain, with interfaces that the learned potential PET-MAD proposed. The other methods are single points on that structure. The electrodes are strained onto the film, by amounts and in cells that can differ between members. An alloy is one ordered arrangement. A stack with an electrode of pure Fe, Co or Ni has collinear spin, and any other has no spin, even if it's magnetic. A barrier is the distance from the Fermi level to the film's band edge, extrapolated to its outermost cations along the straight line of the electrostatic potential at its middle's atoms, whose slope is the field. In a polar (001) fluorite that line is fitted with a tail from each face, which falls to 31% a plane, so its field is the one that the middle would have without the faces' distortions. A cubic electrode on a perovskite starts from one registry in both polarities, and otherwise each polarity has its own lowest interfaces. A change in their bonding can outweigh the imperfect screening, and reverse the sign. The barriers' changes on switching also miss our mark. Eight are a mean of 0.7 eV (130%) from measured ones, which is worse than guessing no change. SrRuO₃'s screening length on BaTiO₃ is 2.1 and 3.4 times two measured ones. An electrode twice as thick moved two stacks' changes by 0.05 eV (14 and 10%). Faces of nearly the same energy can have very different barriers, and the search can miss a lower one. Between HfO₂, Hf₀.₅Zr₀.₅O₂ and ZrO₂ on one electrode, beyond the usual shift between those films, 30% of the barriers differed by over 0.25 eV (14% of their mean), and the worst by 2.5 eV, which can reverse the change on switching. So such a difference may come from the face that was found, and not from the film or electrode."], "members": [{"member": "HfO₂", "note": "Its cell has 45 Å², with an electrode strained by up to 5%.", "r²SCAN+rVV10": 1.13, "PBEsol": 1.06, "LDA": 1.19, "RPBE": 1.04, "TASK": 1.48}, {"member": "Hf₀.₅Zr₀.₅O₂", "note": "Its cell has 45 Å², with an electrode strained by up to 4%.", "r²SCAN+rVV10": 0.51, "PBEsol": 0.56, "LDA": 0.67, "RPBE": 0.53, "TASK": 0.78}, {"member": "ZrO₂", "note": "Its cell has 46 Å², with an electrode strained by up to 4%.", "r²SCAN+rVV10": 0.76, "PBEsol": 0.74, "LDA": 0.8, "RPBE": 0.73, "TASK": 1.06}], "agreement": {"margin": 0.3, "all methods": {"on_each_member's_sign": {"agree": 3, "disagree": 0}, "on_each_pair's_order": {"agree": 2, "disagree": 0, "too_close_to_tell": 1}}, "PBEsol against r²SCAN+rVV10": {"on_each_member's_sign": {"agree": 3, "disagree": 0}, "on_each_pair's_order": {"agree": 2, "disagree": 0, "too_close_to_tell": 1}, "mean_difference": -0.0133, "mean_absolute_difference_as_percent_of_the_mean_size": 5.8, "mean_absolute_difference_in_changes_between_members_as_percent_of_their_mean_size": 19.4}, "LDA against r²SCAN+rVV10": {"on_each_member's_sign": {"agree": 3, "disagree": 0}, "on_each_pair's_order": {"agree": 2, "disagree": 0, "too_close_to_tell": 1}, "mean_difference": 0.0867, "mean_absolute_difference_as_percent_of_the_mean_size": 10.8, "mean_absolute_difference_in_changes_between_members_as_percent_of_their_mean_size": 19.4}, "RPBE against r²SCAN+rVV10": {"on_each_member's_sign": {"agree": 3, "disagree": 0}, "on_each_pair's_order": {"agree": 2, "disagree": 0, "too_close_to_tell": 1}, "mean_difference": -0.0333, "mean_absolute_difference_as_percent_of_the_mean_size": 5.8, "mean_absolute_difference_in_changes_between_members_as_percent_of_their_mean_size": 17.7}, "TASK against r²SCAN+rVV10": {"on_each_member's_sign": {"agree": 3, "disagree": 0}, "on_each_pair's_order": {"agree": 2, "disagree": 0, "too_close_to_tell": 1}, "mean_difference": 0.307, "mean_absolute_difference_as_percent_of_the_mean_size": 38.3, "mean_absolute_difference_in_changes_between_members_as_percent_of_their_mean_size": 12.9}}}]}